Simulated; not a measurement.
{"formula": "PaHBr2", "space_group": "R3m", "property": "optical response and colour of a metal", "method": {"name": "r²SCAN+rVV10", "program": "dft", "known_error": "In our tests on 21 metals, its reflectance near 633 nm missed the measured one by 4 percentage points in the median, but by 19 to 28 in copper, TiN and AuAl₂, and in an earlier test by 38 in VN."}, "notes": ["The spectrum is that of independent particles, without local fields or spin–orbit coupling. The free electrons' damping isn't calculated, but taken as 0.1 eV. The transitions between bands are smeared by 0.1 eV, and their lifetimes, which would smooth peaks and dips, are left out.", "A reflectance is a flat surface's at normal incidence, and the colour is that of its mirror reflection in daylight. They and ε are means over polarisations. The film is free-standing and has that mean ε, and the sunlight is AM1.5G. The sphere is far smaller than the wavelength, and a value for a range is a mean over photon energy. The dip is the lowest clear local minimum from 390 to 750 nm, and its place is only rough.", "These are the figures of the magnetic order that is given, and can change much with that order. The plasma energy and colour can be far off if the moments are false. Correlation, which makes the electrons of a narrow f band heavier, is left out, so the real plasma energies are probably lower. Local fields would change ε most for light polarised perpendicular to its layers. r²SCAN+rVV10 misplaces the f levels of Pa, so the transitions from or to them are unreliable.", "The remaining notes are on the crystal's structure and ground state.", "Few compounds of Pa have been made, so a missing competing phase is likelier than usual.", "A partly filled 5f shell has several states in r²SCAN, and a calculation can end in one that is up to 0.1 eV per atom above the lowest, with another gap and another ranking of the magnetic orders. In our tests, r²SCAN's volumes for metals with moments on uranium, plutonium or americium ran from 6% too small to 15% too large.", "The ground state's moments on protactinium are the spins alone, without the orbital moments that spin–orbit coupling brings. The real moments on protactinium, and their order, may be quite different, and in many such metals they vanish.", "DFT can miss strong correlation in the 5f bands of protactinium, so the real states at the Fermi level may be quite different.", "Without a U, r²SCAN+rVV10 can turn an insulating oxide or halide with moments into a metal.", "r²SCAN+rVV10 can give a metal moments that are too large, or that the real one lacks, and can choose the wrong order."], "caution": "Some of these results are doubtful; see the notes after them.", "structure": {"cell": {"a": 3.852, "c": 21.693}, "sites": [["Pa", "3a", 0, 0, 0], ["H", "3a", 0, 0, 0.3333], ["Br", "3a", 0, 0, 0.5724], ["Br", "3a", 0, 0, 0.7609]], "relaxed_in": "r²SCAN+rVV10", "starting_structure": "a calculated one from the Alexandria database"}, "values": {"unscreened_plasma_energy_of_free_electrons_eV": null, "polarisation_of_plasmon_and_onset": "none, as they are those of the mean ε", "lowest_plasmon_eV": null, "interband_onset_eV": null, "reflectance_percent": {"450 nm": 12, "550 nm": 8, "633 nm": 9, "650 nm": 9}, "permittivity_at_633_nm": {"ε1": 2.5, "ε2": 1.2}, "dip_in_reflectance": {"wavelength_nm": 560, "reflectance_percent": 7}, "interband_ε2": {"0.5 eV": 8.8, "0.75 eV": 8.8, "1 eV": 14, "1.25 eV": 7.1, "1.5 eV": 2.2, "2 eV": 1.2, "3 eV": 0.59, "5 eV": 1.7}, "colour_CIELAB": {"L*": 35, "a*": 3, "b*": -11, "C*": 11}, "sunlight_absorbed_by_an_opaque_piece_percent": 76, "daylight_through_a_10_nm_film_percent": 92, "width_of_hyperbolic_range_eV": 0.08, "absorption_of_a_small_sphere_in_water_um2_per_um3": {"400 to 700 nm": 4.3, "700 to 1350 nm": 14}, "mean_interband_ε2_from_800_to_2500_nm": 8.6}, "ground_state": {"method": "r²SCAN+rVV10", "program": "dft", "energy_above_hull_meV_per_atom": 0, "magnetic_order": "ferromagnetic", "kind_of_order_is_decided_in_this_method": false}, "notes_on_the_results": {"notes": ["In this method it is a semimetal, whose few free carriers depend on how the Fermi level is smeared. Their plasma energy comes out about 0.3 eV (0.3 across c and 0.0 along c), which is too rough to count as a value, and the plasmon gets none either.", "Up to 8 eV, the mean ε₂ of the transitions between bands has local peaks of 16 at 1.0 eV, 0.72 at 3.1 eV and 7.7 at 5.7 eV. It is already over 1 at 0.3 eV, the lowest energy that is looked at, so no onset is given. But it falls under 1 higher up. Counting only energies below 5 eV, it stays there longest from 2.10 eV, and that stretch ends at 4.91 eV.", "At 633 nm, depending on the polarisation, it reflects 6% across c and 13% along c, a contrast of 6 points by the unrounded values.", "Between 0.5 and 5 eV, a small sphere of it in water absorbs with its most prominent peak at 1.52 eV, where its cross-section for each volume is 39 μm² per μm³ and ε is −2.5 + 2.4i for the polarisation that absorbs most. The sphere's plasmon needs ε₁ near −3.5 and a small ε₂.", "From 1.45 eV to 1.53 eV the crystal is hyperbolic: ε₁ is negative for one polarisation and positive for another, and in both larger in size than ε₂. The loss matters least at 1.48 eV, where ε is −3.2 + 3.1i across c and 5.1 + 1.0i along c. Its lower end is set by the negative ε₁, and just beyond it ε is −3.8 + 3.8i across c. Its upper end is set by the negative ε₁, and just beyond it ε is −2.1 + 2.2i across c.", "The remaining notes are on the crystal's structure and ground state.", "The crystal's relaxation began in space group Cm with 4 atoms in the primitive cell, and ended within 0.03 Å of the higher symmetry of space group R3m.", "The magnetic order is undecided, since the lowest states are too close to rank with confidence."]}, "run_times": {"this_property": ["r²SCAN+rVV10 single point with independent-particle optics (4 atoms, 2,312 k-points, 39 empty bands, k·p interpolation between the k-points, spin-polarised): 12 min on 16 vCPUs (AMD EPYC)."]}}